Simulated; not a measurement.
{"formula": "Ba3In3Ga8", "space_group": "Immm", "property": "plasma frequency and Fermi velocity", "method": {"name": "r²SCAN", "program": "The DFT code and BoltzTraP2 26.3.1", "known_error": "In our tests on 28 metals, its plasma frequencies missed the measured ones by 13% in the median and were mostly too high, most of all in the magnets Fe and FeSn, at 1.7 and 2.6 times the measured."}, "notes": ["BoltzTraP2 interpolated the bands from 5940 irreducible k-points. The sums over the Fermi surface are at 300 K, without spin–orbit coupling. The plasma frequency is Drude's, unscreened. All electrons are taken to have one mean free path λ, which isn't calculated. Correlations that make electrons heavier are left out."], "structure": {"cell": {"a": 4.639, "b": 10.348, "c": 14.483}, "sites": [["Ba", "2a", 0, 0, 0], ["Ba", "4i", 0, 0, 0.3123], ["In", "2d", 0.5, 0, 0.5], ["In", "4h", 0, 0.2158, 0.5], ["Ga", "8l", 0, 0.2638, 0.1623], ["Ga", "8l", 0, 0.3702, 0.3353]], "relaxed_in": "r²SCAN", "starting_structure": "a calculated one from the Alexandria database"}, "values": {"plasma_frequency_eV": 3.78, "rms_fermi_velocity_1e5_m_per_s": 6.2, "resistivity_times_mean_free_path_1e-16_ohm_m2": 23.1, "lowest_plasma_frequency_eV": 2.9, "highest_plasma_frequency_eV": 4.49, "resistivity_times_mean_free_path_along_best_axis_1e-16_ohm_m2": 18.4, "resistivity_times_mean_free_path_along_worst_axis_1e-16_ohm_m2": 32.3}, "ground_state": {"method": "r²SCAN", "program": "dft", "energy_above_hull_meV_per_atom": 95, "magnetic_order": "none"}, "notes_on_the_results": {"notes": ["The plasma frequency is 4.49 eV along c, 3.78 along a and 2.90 along b, with a root mean square of 3.78. On their own k-mesh, these sums have 0.35 states per eV and atom at the Fermi level.", "The resistivity times λ is 18.4 × 10⁻¹⁶ Ω m² along c, 22.4 along a and 32.3 along b, with a harmonic mean of 23.1."]}, "run_times": {"this_property": ["r²SCAN single point with band energies, 13 runs (14 atoms, 135 k-points): from 9 s (bands at 54 k-points) to 98 s (bands at 1,980 k-points) on 16 vCPUs (AMD EPYC), summing to 10 min.", "BoltzTraP2, band interpolation and Boltzmann transport, 5 runs (14 atoms, 6 bands): from 3 s (54 irreducible k-points) to 21 s (2,022 irreducible k-points) on 4 vCPUs (Intel Xeon), summing to 45 s.", "BoltzTraP2, band interpolation and Boltzmann transport (14 atoms, 6 bands, 5,940 irreducible k-points): 2.8 min on 32 vCPUs (AMD EPYC).", "Together these used 4.3 vCPU-hours."]}}